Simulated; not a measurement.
{"formula": "C18H4CuF10N2O4", "space_group": "P-1", "property": "refractive index and optical absorption", "method": {"name": "r²SCAN+rVV10 by independent particles, moved to HSE06's gap, without excitons, local fields, phonons or spin–orbit coupling", "program": "dft", "known_error": "We have no test on magnets, and in our tests on 54 other crystals with direct gaps over 1.2 eV, it missed the refractive index measured below the gap by 3% on average."}, "notes": ["In a magnet one shift for all transitions is crude, and those within an ion's own shell, which colour many such crystals, are missing. Local fields would lower the index and the absorption most for light polarised perpendicular to its layers. In our tests on four layered semiconductors, that index less the one within the layers was 0.2 to 0.6 too high, so a large birefringence may be half the real one, and a small one many times too small or of the wrong sign.", "The onsets share the error of HSE06's gap. In our tests on nine magnetic oxides of copper, HSE06's gap was always wider than the measured one, by 1.4 eV on average.", "Coordinates of k are in the reciprocal axes of the conventional cell.", "The remaining notes are on the crystal's structure and ground state.", "Without a U, the gap in r²SCAN+rVV10 of a compound with moments on an open d shell can be several times too narrow.", "r²SCAN+rVV10 can choose the wrong magnetic order, or give one to a crystal that really has none."], "values": {"refractive_index_at_long_wavelengths": 1.69, "electronic_permittivity": 2.87, "refractive_index_at_589_nm": 1.73, "refractive_index_at_589_nm_by_polarisation": {"at 43° from a": 1.54, "at 41° from b": 1.81, "at 33° from c": 1.83}, "birefringence_at_long_wavelengths": 0.265, "birefringence_at_589_nm": 0.296, "abbe_number": 23, "onset_of_direct_absorption_at_1_per_μm_eV": 3.36, "onset_above_band_gap_eV": 0.0, "onset_of_direct_absorption_at_10_per_μm_eV": 5.3, "direct_absorption_at_589_nm_per_μm": 0, "efficiency_of_an_ideal_solar_cell_0.5_μm_thick_by_direct_absorption_percent": 1.3}, "structure": {"cell": {"a": 4.65, "b": 12.646, "c": 14.962, "alpha": 91.53, "beta": 93.1, "gamma": 89.68}, "sites": [["Cu", "2i", 0.2388, 0.2509, 0.019], ["C", "2i", 0.1086, 0.5798, 0.0515], ["C", "2i", 0.2046, 0.4772, 0.0634], ["C", "2i", 0.2009, 0.7509, 0.8548], ["C", "2i", 0.2346, 0.2406, 0.8329], ["C", "2i", 0.2191, 0.8699, 0.7205], ["C", "2i", 0.2937, 0.0223, 0.0567], ["C", "2i", 0.3063, 0.7783, 0.7651], ["C", "2i", 0.3324, 0.3681, 0.7114], ["C", "2i", 0.3308, 0.7799, 0.3739], ["C", "2i", 0.3702, 0.2574, 0.355], ["C", "2i", 0.3333, 0.8985, 0.6408], ["C", "2i", 0.3609, 0.2676, 0.7457], ["C", "2i", 0.3632, 0.6787, 0.4072], ["C", "2i", 0.4018, 0.9206, 0.0468], ["C", "2i", 0.456, 0.1645, 0.3959], ["C", "2i", 0.4651, 0.3958, 0.6347], ["C", "2i", 0.4732, 0.8062, 0.2987], ["C", "2i", 0.488, 0.2848, 0.2759], ["O", "2i", 0.0186, 0.1856, 0.8344], ["O", "2i", 0.0502, 0.2155, 0.1283], ["O", "2i", 0.3613, 0.6996, 0.9071], ["O", "2i", 0.3802, 0.28, 0.9009], ["N", "2i", 0.0937, 0.3982, 0.0119], ["N", "2i", 0.3907, 0.1015, 0.0095], ["H", "2i", 0.1302, 0.0403, 0.1036], ["H", "2i", 0.2003, 0.6447, 0.0918], ["H", "2i", 0.3171, 0.8572, 0.0844], ["H", "2i", 0.3715, 0.4575, 0.1133], ["F", "2i", 0.0275, 0.9366, 0.7543], ["F", "2i", 0.172, 0.4409, 0.753], ["F", "2i", 0.1651, 0.85, 0.4148], ["F", "2i", 0.1746, 0.3193, 0.392], ["F", "2i", 0.2311, 0.6536, 0.4803], ["F", "2i", 0.2456, 0.9859, 0.6005], ["F", "2i", 0.3352, 0.1363, 0.4698], ["F", "2i", 0.4297, 0.4915, 0.6011], ["F", "2i", 0.397, 0.3757, 0.2411], ["F", "2i", 0.4429, 0.9035, 0.2672]], "relaxed_in": "r²SCAN+rVV10", "starting_structure": "a measured one from the Crystallography Open Database"}, "ground_state": {"method": "r²SCAN+rVV10", "program": "dft", "energy_above_hull_meV_per_atom": 325, "magnetic_order": "antiferromagnetic"}, "notes_on_the_results": {"notes": ["Every transition is moved up by 1.55 eV, which makes the least direct gap 3.36 eV, as in HSE06. That is also its band gap.", "The transition across r²SCAN+rVV10's least direct gap, at the zone-boundary point k = (0.5, 0.5, 0), is forbidden or nearly so: its Kane energy 2|p|²/m is under 0.01 eV. The first transition at that point whose mean Kane energy is 1 eV or more lies 2.14 eV higher.", "Some polarisation reaches 1 per μm at 3.36 eV, and at 4.01 eV all of them do, a spread of 0.65 eV. The first polarisation lies at 19° from b and the last at 43° from a, 48° apart. In between, the strongest absorption falls back to 0.09 per μm, at 3.44 eV.", "Up to 10 eV, the mean ε₂, smoothed by 0.1 eV, has 7 peaks, of which the lowest in energy and the most prominent are 0.35 at 3.8 eV, 3.2 at 5.9 eV, 3.8 at 6.4 eV and 3.7 at 6.8 eV.", "The remaining notes are on the crystal's structure and ground state.", "Its volume ends 9% smaller than in the measured structure from which it began. The calculation leaves out thermal and zero-point expansion."]}, "run_times": {"this_property": ["HSE06 single point with band energies (78 atoms, 10 k-points, bands at 6 k-points, spin-polarised): 2.2 min on 32 vCPUs (AMD EPYC).", "r²SCAN+rVV10 single point with independent-particle optics (78 atoms, 48 k-points, 401 bands, k·p interpolation between the k-points, spin-polarised): 5.9 min on 16 vCPUs (AMD EPYC).", "r²SCAN+rVV10 single point with independent-particle optics (78 atoms, 48 k-points, 1 k-point for the optics, 104 empty bands, spin-polarised): 6.8 min on 16 vCPUs (AMD EPYC).", "Together these used 4.6 vCPU-hours."]}}